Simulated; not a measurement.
{"material": "amorphous Hf₅₇Al₂₈Ba₁₅ oxide", "family": "amorphous high-κ oxides", "design": {"base": "Hf", "second": "Al", "second_percent": 28, "third": "Ba", "third_percent": 15, "fourth": null, "fourth_percent": 0, "nitrogen": 0}, "nominal_atomic_percent": {"Al": 10.33, "Ba": 5.54, "Hf": 21.03, "O": 63.1}, "method": "One cell of this glass, which learned potentials quenched from the melt and DFT then relaxed. One cell's values scatter about the glass's. Springs kept the hot anions from pairing. So fast a quench leaves more disorder than a real glass has, and the composition may really crystallise or unmix. VASP then calculated the cells in r²SCAN+rVV10 at one k-point, without spin. A cell counts as relaxed if no force is over 0.15 eV/Å. A learned potential proposes how the ions follow a strain or a field, and directions in which it slides are pinned. That can leave one cell's modulus a fifth too high. The moduli are Voigt's averages, an upper bound. Neighbours are counted within 1.32 times the cation's usual distance to its three nearest anions, and their means are over the cations. The mean bond length averages each kind of bond's median. The formation energy is from the elements' crystals and molecules, whose runs had their own cutoff and k-meshes, with no correction. The electrons' responses are plain r²SCAN's. The spectrum is of independent electrons on a finer mesh, with the empty bands raised by HSE06's shift. Tauc's line is fitted where α is 30,000 to 200,000 per cm, and no gap is given where it ends well below the cells' lowest transitions. The index is at 633 nm, from ε∞ in a finite field, with that spectrum's dispersion.", "check_against_measurements": {"summary": "Against measurements on dense films and bulk glasses of oxides and oxynitrides, this method's mean error, and its root-mean-square error in a change, were: density 1% low and 5% (45 cases); Young's modulus 18% low and 21% (29 cases); index 1% high and 3% (34 cases); dielectric constant κ 3% low and 37% (76 cases); Tauc gap 13% low and 23% (31 cases, and 1 with no value). Over amorphous materials of all sorts, they were 1% high and 2% for 50 bond lengths, and 1% high and 13% for 53 coordination numbers. No formation energy or thermal conductivity was compared.", "properties": {"density": {"bar": "met", "least_change_taken_as_resolved": "12%"}, "Young's modulus": {"bar": "missed, with an error in a change of 21% (23% among films), against a bar of 11% and 64% for predicting no change", "least_change_taken_as_resolved": "26%"}, "refractive index": {"bar": "missed, with an error in a change of 4.1% among films, against a bar of 3.5% and 19% for predicting no change", "least_change_taken_as_resolved": "7%"}, "dielectric constant κ": {"bar": "missed, with an error in a change of 37% (45% among films), against a bar of 15% and 90% for predicting no change", "least_change_taken_as_resolved": "57%"}, "Tauc gap": {"bar": "missed, with an error in a change of 23%, against a bar of 9% and 39% for predicting no change", "least_change_taken_as_resolved": "26%"}, "mean bond length": {"bar": "missed, with an error in a change of 2.7% among films, against a bar of 2% and 22% for predicting no change", "least_change_taken_as_resolved": "4%"}, "mean coordination number": {"bar": "missed, with an error in a change of 13% (15% among films), against a bar of 10% and 69% for predicting no change", "least_change_taken_as_resolved": "17%"}}}, "atoms_in_the_cell": {"Al": 12, "Ba": 5, "Hf": 21, "O": 65}, "density_g_per_cm3": 7.3, "youngs_modulus_gpa": 134.961, "mean_coordination": 6.105, "mean_bond_length_angstrom": 2.186, "formation_energy_ev_per_atom": -3.546, "bulk_modulus_gpa": 118.255, "shear_modulus_gpa": 51.52, "failures": [], "structure_from_the_learned_potential": {"cubic_cell_side_angstrom": 11.044, "positions_angstrom": {"Al": [[6.542, 0.149, 1.632], [0.637, 8.672, 0.511], [0.562, 7.86, 5.771], [7.907, 6.574, 0.182], [1.939, 1.476, 7.296], [0.218, 0.426, 1.686], [2.539, 6.967, 0.903], [8.674, 1.619, 2.758], [1.165, 5.082, 5.336], [3.654, 6.729, 4.525], [10.922, 10.729, 6.127], [3.104, 0.025, 1.213]], "Ba": [[8.705, 9.411, 3.81], [2.616, 2.308, 3.988], [2.725, 9.62, 8.903], [2.644, 3.057, 10.551], [10.519, 4.601, 2.037]], "Hf": [[8.799, 10.147, 10.845], [6.553, 2.521, 4.647], [8.898, 6.163, 5.478], [6.941, 4.48, 7.252], [5.362, 7.774, 1.98], [10.032, 8.38, 8.261], [6.392, 8.537, 9.62], [6.022, 7.886, 6.193], [3.712, 4.797, 7.009], [10.482, 1.231, 9.308], [7.705, 3.351, 0.001], [9.788, 4.342, 8.923], [10.05, 2.594, 5.778], [7.729, 11.017, 7.276], [1.298, 6.174, 8.834], [5.486, 0.886, 10.031], [4.896, 10.451, 3.935], [4.802, 1.598, 7.088], [4.934, 5.706, 10.185], [1.695, 8.918, 3.148], [6.809, 5.372, 3.39]], "O": [[10.466, 8.912, 10.277], [0.368, 3.628, 4.766], [9.732, 2.78, 10.347], [0.392, 9.495, 4.954], [0.022, 9.691, 2.101], [2.806, 5.064, 4.689], [8.382, 11.039, 1.556], [5.014, 6.342, 3.393], [1.738, 7.498, 10.391], [2.909, 10.462, 3.481], [3.343, 7.848, 2.29], [8.443, 3.097, 1.817], [10.401, 1.303, 2.899], [1.618, 5.245, 7.019], [1.418, 1.335, 8.953], [5.848, 3.631, 3.22], [5.94, 4.292, 11.028], [10.996, 6.317, 5.076], [0.622, 4.546, 9.749], [4.773, 2.384, 8.943], [7.262, 4.556, 5.213], [5.269, 3.513, 6.255], [5.362, 5.078, 8.255], [4.886, 7.772, 11.018], [8.908, 5.18, 11.005], [3.181, 5.415, 8.98], [8.12, 9.105, 8.614], [6.981, 0.914, 3.309], [9.31, 0.393, 5.952], [6.829, 6.612, 9.832], [1.013, 7.899, 7.531], [10.573, 0.298, 0.061], [8.874, 5.665, 3.492], [9.679, 8.034, 6.266], [5.235, 8.363, 8.073], [7.809, 3.761, 8.924], [2.143, 9.635, 0.826], [1.833, 1.231, 1.577], [6.855, 6.428, 1.604], [0.758, 1.218, 5.986], [8.153, 8.298, 0.281], [4.711, 0.28, 1.982], [10.319, 2.601, 7.808], [4.69, 8.627, 4.721], [0.945, 7.326, 1.73], [2.947, 2.842, 6.873], [9.298, 4.487, 6.702], [7.262, 7.247, 4.61], [3.237, 0.302, 7.108], [8.606, 2.497, 4.409], [6.885, 9.77, 5.949], [10.199, 6.398, 8.684], [8.586, 0.431, 9.207], [7.385, 6.449, 7.012], [7.011, 1.777, 6.685], [3.703, 0.408, 10.614], [4.465, 6.466, 6.105], [10.828, 10.302, 7.848], [6.615, 1.65, 0.428], [6.233, 9.483, 2.58], [4.897, 1.147, 4.98], [6.508, 10.232, 10.855], [3.408, 5.512, 0.579], [5.85, 0.047, 8.242], [2.101, 7.671, 4.711]]}}, "structure_relaxed_by_dft": {"cubic_cell_side_angstrom": 10.967, "positions_angstrom": {"Al": [[6.531, 0.126, 1.626], [0.653, 8.61, 0.545], [0.548, 7.825, 5.756], [7.895, 6.544, 0.159], [1.882, 1.495, 7.187], [0.234, 0.515, 1.659], [2.538, 6.907, 0.96], [8.57, 1.704, 2.723], [1.165, 5.125, 5.226], [3.651, 6.648, 4.317], [10.8, 10.656, 6.103], [3.147, 10.893, 1.386]], "Ba": [[8.717, 9.415, 3.78], [2.934, 2.512, 3.809], [2.692, 9.555, 8.824], [2.556, 2.987, 10.513], [10.531, 4.533, 2.017]], "Hf": [[8.769, 10.139, 10.774], [6.487, 2.421, 4.692], [8.764, 6.152, 5.32], [6.886, 4.42, 7.141], [5.407, 7.641, 2.188], [9.926, 8.343, 8.208], [6.328, 8.472, 9.6], [5.957, 7.79, 6.094], [3.693, 4.807, 6.983], [10.415, 1.216, 9.183], [7.64, 3.324, 10.929], [9.69, 4.347, 8.879], [9.998, 2.65, 5.735], [7.58, 10.893, 7.216], [1.279, 6.158, 8.776], [5.383, 0.864, 10.028], [5.049, 10.352, 3.972], [4.708, 1.599, 7.092], [4.878, 5.671, 10.157], [1.705, 8.83, 3.185], [6.828, 4.907, 3.026]], "O": [[10.431, 8.884, 10.214], [0.361, 3.659, 4.71], [9.62, 2.744, 10.311], [0.411, 9.463, 4.92], [0.056, 9.712, 2.089], [2.75, 5.045, 4.477], [8.379, 0.106, 1.541], [5.167, 6.038, 3.387], [1.725, 7.43, 10.355], [3.033, 10.298, 3.405], [3.319, 7.482, 2.501], [8.101, 3.298, 1.952], [10.316, 1.608, 2.657], [1.624, 5.291, 6.915], [1.424, 1.348, 8.863], [5.572, 3.318, 3.223], [5.924, 4.325, 0.146], [10.874, 6.323, 4.995], [0.608, 4.502, 9.66], [4.67, 2.385, 8.972], [7.131, 4.515, 5.02], [5.201, 3.49, 6.213], [5.335, 5.015, 8.227], [4.87, 7.669, 0.123], [8.882, 5.14, 10.902], [3.154, 5.431, 8.919], [7.979, 9.047, 8.427], [6.966, 0.846, 3.344], [9.152, 0.296, 5.925], [6.773, 6.552, 9.765], [0.977, 7.881, 7.525], [10.57, 0.326, 0.016], [8.801, 5.555, 3.401], [9.622, 8.041, 6.227], [5.19, 8.275, 8.023], [7.705, 3.76, 8.87], [2.268, 9.375, 0.995], [1.886, 1.181, 1.618], [6.939, 6.447, 1.629], [0.67, 1.234, 5.928], [8.127, 8.266, 0.146], [4.769, 0.338, 2.039], [10.267, 2.645, 7.763], [4.759, 8.381, 4.404], [0.906, 7.262, 1.767], [2.904, 2.856, 6.811], [9.133, 4.461, 6.632], [7.356, 7.448, 4.611], [3.163, 0.302, 7.031], [8.546, 2.441, 4.408], [6.521, 9.851, 5.787], [10.092, 6.371, 8.626], [8.506, 0.421, 9.118], [7.273, 6.382, 6.894], [6.938, 1.807, 6.729], [3.645, 0.298, 10.644], [4.41, 6.418, 5.988], [10.749, 10.29, 7.836], [6.6, 1.646, 0.428], [6.303, 9.423, 2.53], [4.858, 1.121, 5.019], [6.495, 10.183, 10.806], [3.323, 5.404, 0.581], [5.73, 0.052, 8.231], [2.111, 7.623, 4.787]]}}, "run_times": ["melt and quench on the learned potential PET-MAD-S 1.6 (with VASP's single points, to correct its pressure), 6 runs (97 to 103 atoms): 6,800 to 8,560 s each on 4 vCPUs (AMD EPYC).", "r²SCAN+rVV10 relaxation in VASP, 6 runs (97 to 103 atoms): 514 to 1,581 s each on 16 vCPUs (AMD EPYC, Intel Xeon).", "r²SCAN response to a field in VASP, 4 runs (98 to 100 atoms): 861 to 1,764 s each on 16 vCPUs (AMD EPYC, Intel Xeon).", "r²SCAN+rVV10 force constants in VASP, 4 runs (98 to 100 atoms): 704 to 1,669 s each on 16 vCPUs (AMD EPYC, Intel Xeon).", "r²SCAN+rVV10 elastic constants in VASP, 6 runs (97 to 103 atoms): 1,223 to 2,543 s each on 16 vCPUs (AMD EPYC).", "HSE06 levels in VASP, 4 runs (98 to 100 atoms): 259 to 368 s each on 16 vCPUs (AMD EPYC, Intel Xeon).", "r²SCAN optical spectrum in VASP, 4 runs (98 to 100 atoms): 580 to 1,037 s each on 16 vCPUs (AMD EPYC, Intel Xeon)."]}